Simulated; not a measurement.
{"formula": "ScCo6Ge4", "space_group": "P-6m2", "property": "plasma frequency and Fermi velocity", "method": {"name": "r²SCAN", "program": "The DFT code and BoltzTraP2 26.3.1", "known_error": "In our tests on 28 metals, its plasma frequencies missed the measured ones by 13% in the median and were mostly too high, most of all in the magnets Fe and FeSn, at 1.7 and 2.6 times the measured."}, "notes": ["BoltzTraP2 interpolated the bands from 884 irreducible k-points. The sums over the Fermi surface are at 300 K, without spin–orbit coupling, averaged over magnetic domains. The plasma frequency is Drude's, unscreened. All electrons are taken to have one mean free path λ, which isn't calculated. Correlations that make electrons heavier are left out.", "These are the figures of the magnetic order that is given, and can change much with that order.", "The remaining notes are on the crystal's structure and ground state.", "r²SCAN puts the magnetic metals Cr, Fe and Co too low in energy beside many of their compounds, so one that has been made can seem unstable, most of all where that element is among its competing phases.", "r²SCAN can give a metal moments that are too large, or that the real one lacks, and can choose the wrong order."], "caution": "The crystal's structure or ground state is in some doubt; see the notes after the results.", "values": {"plasma_frequency_eV": 1.98, "rms_fermi_velocity_1e5_m_per_s": 1.84, "resistivity_times_mean_free_path_1e-16_ohm_m2": 25.8, "lowest_plasma_frequency_eV": 1.39, "highest_plasma_frequency_eV": 2.8, "resistivity_times_mean_free_path_along_best_axis_1e-16_ohm_m2": 14.2, "resistivity_times_mean_free_path_along_worst_axis_1e-16_ohm_m2": 43.8}, "structure": {"cell": {"a": 6.706, "c": 3.645}, "sites": [["Sc", "1a", 0, 0, 0], ["Co", "3j", 0.5375, 0.4625, 0], ["Co", "3k", 0.206, 0.794, 0.5], ["Ge", "1c", "1/3", "2/3", 0], ["Ge", "3k", 0.8106, 0.1894, 0.5]], "relaxed_in": "r²SCAN", "starting_structure": "a calculated one, made by putting other elements into a structure from the Materials Project or the Crystallography Open Database and relaxing it with the learned potential PET-OMat"}, "ground_state": {"method": "r²SCAN", "program": "dft", "energy_above_hull_meV_per_atom": 49, "magnetic_order": "antiferromagnetic"}, "notes_on_the_results": {"notes": ["The plasma frequency is 1.39 eV in the ab plane and 2.80 along c, with a root mean square of 1.98. On their own k-mesh, these sums have 0.57 states per eV and atom at the Fermi level.", "The resistivity times λ is 43.8 × 10⁻¹⁶ Ω m² in the ab plane and 14.2 along c, with a harmonic mean of 25.8.", "The remaining notes are on the crystal's structure and ground state.", "In its magnetic order, a distortion shifts atoms by up to 0.03 Å, which is averaged out in the structure that is given."]}, "run_times": {"this_property": ["r²SCAN single point with band energies, 10 runs (22 atoms, 448 k-points, spin-polarised): from 1.8 min (bands at 140 k-points) to 4.4 min (bands at 320 k-points) on 16 vCPUs (AMD EPYC), summing to 29 min.", "BoltzTraP2, band interpolation and Boltzmann transport, 4 runs (22 atoms, 24 bands): from 3 s (60 irreducible k-points) to 9 s (884 irreducible k-points) on 4 vCPUs (AMD EPYC), summing to 21 s.", "Together these used 7.8 vCPU-hours."]}}